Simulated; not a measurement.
{"formula": "BaCd2S3", "space_group": "Cmc2_1", "property": "effective masses", "method": {"name": "r²SCAN+rVV10 without spin–orbit coupling or phonons, as the bare bands' conductivity masses, averaged over each edge's carriers at 300 K", "program": "The DFT code and BoltzTraP2 26.3.1", "known_error": "In our tests against HSE06 with spin–orbit coupling, r²SCAN's mean masses were 8% off for the electrons of 12 semiconductors and 13% off for the holes of nine, which were mostly too light."}, "notes": ["A carrier's mass is the harmonic mean over directions.", "The distance to the next band is the least at one k-point, among the states within 0.1 eV of the edge.", "The remaining notes are on the crystal's structure and ground state.", "The gap in r²SCAN+rVV10 is typically 20 to 30% too narrow, by our tests."], "values": {"electron_mass_mₑ": 0.28, "electron_masses_by_direction_mₑ": {"along c": 0.28, "along b": 0.28, "along a": 0.3}, "electron_density_of_states_mass_mₑ": 0.28, "effective_density_of_conduction_states_at_300_K_per_cm3": 3.7e+18, "conduction_bottom_at": "Γ", "distance_to_the_next_conduction_band_eV": 0.89, "hole_mass_mₑ": 1.1, "hole_masses_by_direction_mₑ": {"along c": 0.52, "along b": 1.5, "along a": 4.3}, "hole_density_of_states_mass_mₑ": 1.3, "effective_density_of_valence_states_at_300_K_per_cm3": 3.7e+19, "valence_top_at": "Γ", "distance_to_the_next_valence_band_eV": 0.23}, "structure": {"cell": {"a": 13.298, "b": 7.927, "c": 6.662}, "sites": [["Ba", "4a", 0, 0.1931, 0], ["Cd", "8b", 0.1728, 0.3301, 0.4663], ["S", "4a", 0, 0.1968, 0.5183], ["S", "8b", 0.1961, 0.3728, 0.0928]], "relaxed_in": "r²SCAN+rVV10", "starting_structure": "a calculated one from the Alexandria database"}, "ground_state": {"method": "r²SCAN+rVV10", "program": "dft", "energy_above_hull_meV_per_atom": 97, "magnetic_order": "none"}, "run_times": {"this_property": ["r²SCAN+rVV10 single point with band energies, 6 runs (12 atoms, 36 k-points): from 13 s (bands at 36 k-points) to 44 s (bands at 320 k-points) on 16 vCPUs (Intel Xeon), summing to 2.7 min.", "BoltzTraP2, band interpolation and Boltzmann transport (12 atoms, 4 bands, 392 irreducible k-points): 11 s on 4 vCPUs (AMD EPYC).", "Together these used 44 vCPU-minutes."]}}